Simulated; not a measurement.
{"formula": "Cs10Te4Se", "space_group": "I4/m", "property": "relaxed structure and formation energy", "method": {"name": "r²SCAN+rVV10", "program": "dft"}, "notes": ["A learned potential took the relaxation's first steps, and DFT finished it. No distortion of lower symmetry was looked for, except any that an order of spins or orbitals brings, so the crystal may be unstable against one.", "The values with spin–orbit coupling rest on a further run, with no atom moved. All the others leave it out.", "The hull is built from a list of measured and predicted phases of these elements, in the same method. Most of those were relaxed by a learned potential and then loosely by DFT, which in a few left the potential's cell as it was.", "A label such as Cs1 counts that element's sites, in the structure's order.", "The formation energy is relative to bcc Cs, trigonal Te and trigonal Se.", "Our list of phases has no other structure of this formula, so none was compared.", "The gap in r²SCAN+rVV10 is typically 20 to 30% too narrow, by our tests.", "With spin–orbit coupling a gap in r²SCAN+rVV10 is usually too narrow, so it needn't be nearer the real one than the gap without."], "structure": {"cell": {"a": 13.838, "c": 8.764}, "sites": [["Cs", "4d", 0, 0.5, 0.25], ["Cs", "16i", 0.0967, 0.1938, 0.241], ["Te", "8h", 0.2025, 0.3992, 0], ["Se", "2a", 0, 0, 0]], "relaxed_in": "r²SCAN+rVV10", "before_relaxation": {"source": "a calculated one from the Alexandria database", "space_group": "I4/m", "cell": {"a": 14.048, "c": 8.893}, "sites": [["Cs", "4d", 0, 0.5, 0.25], ["Cs", "16i", 0.0973, 0.1947, 0.2429], ["Te", "8h", 0.2019, 0.3991, 0], ["Se", "2a", 0, 0, 0]]}}, "values": {"formation_energy_eV_per_atom": -1.247, "energy_above_hull_meV_per_atom": 22, "cohesive_energy_eV_per_atom": 2.61, "band_gap_eV": 2.08, "gap_is_direct": false, "least_direct_gap_eV": 2.13, "density_g_per_cm3": 3.8, "volume_Å3_per_atom": 55.94, "magnetic_order": "none", "formation_energy_with_spin_orbit_eV_per_atom": -1.245, "band_gap_with_spin_orbit_eV": 1.94, "least_direct_gap_with_spin_orbit_eV": 2.04, "dimensions_of_bonding": 3, "is_polar": false, "nearest_neighbours_Å": {"Cs–Se": 3.67, "Cs–Te": 3.81}, "neighbours": {"Cs1": "4 Te at 3.82 Å [CsTe₄ tetrahedron]", "Cs2": "1 Se at 3.67 Å and 3 Te (1 at 3.81 and 2 at 3.83 Å) [CsSeTe₃ tetrahedron]", "Te": "8 Cs (2 at 3.81, 2 at 3.82 and 4 at 3.83 Å) [TeCs₈ cube]", "Se": "8 Cs at 3.67 Å [SeCs₈ cube]"}, "lowest_mixture_of_other_formulas": [{"formula": "Cs2Te", "space_group": "Pnma", "share_of_atoms": 0.8, "formation_energy_eV_per_atom": -1.257, "structure_is_from": "the Materials Project"}, {"formula": "Cs2Se", "space_group": "Pnma", "share_of_atoms": 0.2, "formation_energy_eV_per_atom": -1.319, "structure_is_from": "the Materials Project"}], "energy_above_that_mixture_meV_per_atom": 22}, "notes_on_the_results": {"notes": ["The relaxed crystal is itself among the listed phases, one from Alexandria.", "No moments survive from a start with parallel spins.", "The band gap is indirect, from the zone-boundary point k = (1, 0, 0) to Γ. The least direct gap lies at Γ. Here k is in the reciprocal axes of the conventional cell."], "on_the_method": {"known_error": "On compounds with a large volume per atom in our tests, it missed measured formation enthalpies by 0.06 eV per atom and volumes by 1.7% on average. Its competing phases and elements may have used any of our builds. Put on one zero, their energies agreed within 0.13 meV per atom in nine of ten, but about one magnetic run in fifty ended in another state."}}, "run_times": {"relaxation_and_ground_state": ["The learned potential PET-MAD, first guess at the structure, which DFT may not use (15 atoms): 13 s on 4 vCPUs (AMD EPYC).", "r²SCAN+rVV10 single point (15 atoms, 3×3×3 k-mesh, spin-polarised): 10 s on 16 vCPUs (Intel Xeon).", "r²SCAN+rVV10 single point (15 atoms, 3×3×3 k-mesh): 30 s on 4 vCPUs (Intel Xeon).", "r²SCAN+rVV10 relaxation, 2 runs (15 atoms): 14 s (45 k-points, 2 steps) and 18 s (3×3×3 k-mesh, 5 steps) on 16 vCPUs (Intel Xeon).", "r²SCAN+rVV10 single point with band energies, 2 runs (15 atoms, 3×3×3 k-mesh): 17 s (bands at 21 k-points) and 31 s (bands at 39 k-points) on 16 vCPUs (Intel Xeon).", "r²SCAN+rVV10+SOC single point with band energies, 2 runs (15 atoms, 3×3×3 k-mesh): 12 s (bands at 8 k-points) and 28 s (with a search for the band edges over many further k-points) on 16 vCPUs.", "Together these used 38 vCPU-minutes."]}}